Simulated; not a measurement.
{"what": "the O 1s, Si 2p and N 1s XPS lines at a defect", "defect": "a dangling bond on Si, backed by three Si (a model of the Pb1 centre)", "passivant": "O", "place": "1.1 Å into the Si from interface 2, Si(001) under Si₄O₅N₂", "stack": "Si₄O₅N₂ on Si(001)", "series": ["XPS lines: O on the dangling bonds in a stack of Si₄O₅N₂ on Si(001)"], "model": "The clean cell has 236 atoms and is 11.5 × 11.5 Å in the plane. It repeats 18 Å of Si and 11 Å of amorphous Si₄O₅N₂, with no vacuum. In the plane the Si has r²SCAN's lattice constant (a = 5.444 Å). The film is one small, fully bonded network of about 2.4 g/cm³, which stands in for the glass. The channel's atoms with one, two and three bonds to O or N number 4, 4 and 1 at interface 1, and 4, 5 and 3 at interface 2. The cell is one of 48 networks that were annealed by switching bonds under a model of springs, with six H atoms on chosen sorts of site. The learned potential PET-MAD relaxed the lowest, and r²SCAN chose among eight for a low energy, a clean gap, a small field in the channel and a usual density. The cell was aged until 47 anneals and pushes with PET-MAD proposed nothing that r²SCAN put 0.01 eV lower. r²SCAN then relaxed its atoms and its period. A real interface has many local structures, and this is only one.", "method": "XPS binding energies by ΔSCF in VASP 6.6.1, with plane waves to 420 eV and PAW potentials, in the screened hybrid HSE06, the meta-GGA r²SCAN and the GGA PBEsol, each self-consistent. A binding energy is the total energy with one core electron taken from one atom, less the ground state's, with the atoms held. The valence electrons relax about the hole. The hole is spherical and has no spin, and the other core electrons are frozen, so there are no multiplets, spin–orbit splittings, satellites or widths. The structures were relaxed beforehand in our DFT code's HSE06. The runs have the one k-point (¼, ¼, ¼). The electron leaves the cell, and the hole's periodic images are removed by this study's own solution of Komsa and Pasquarello's model, with the layers' calculated optical permittivities. That leaves a lone hole at its nearest interface, with the thick layer on each side going on for ever, and with any layer of under 8.5 Å between them as it is. No layer has free carriers. The defect has the lowest form that a search found near its site, from starts that were built by rule or proposed by learned potentials. It's named as it was built, and its bonds show what it became. Only a few of the added and near atoms have a hole. Most near ones were picked for a bond to an added atom or for the largest change of their potential in our DFT code, so they aren't typical. Each charge has the spin that a search for lower electronic states found in our DFT code, and keeps it with the hole. Of the charges that stayed at the defect, those given are up to three that HSE06 has lowest as the Fermi level crosses the gap of Si, with the one at its top, and the neutral one of a bare O vacancy. None under −4 was tried, and those over +4 only for some impurities and added protons. The defect's own images are removed by that model too, with static permittivities, and its cell is lined up with the clean stack at the far atoms. The PAW files are H, N, O and Si_GW. VASP's warning from BRMIX comes once, as a charged cell's run starts from neutral atoms' densities, and is harmless there. Where mixing didn't settle, a run went on by direct minimisation, and any error from FEXCP is that first try's.", "known_errors": "Against measurements, this study's HSE06 values (r²SCAN's at metals) were off on average by 0.32 eV (28.4%) in 55 shifts of atoms at interfaces or defects (with the right sign in 50 of the 51 of 0.3 eV or more), 0.33 eV (12.1%) in 16 shifts between layers (with the right sign in 16 of the 16 of 0.3 eV or more) and 0.42 eV (42% of a typical shift of 1 eV) in 38 lines counted from another element's or from a metal's Fermi level. Our marks are 25% with nine right signs in ten for each of the first two groups, and 0.5 eV for the third. By those, the first misses. Without GeO₂'s values, whose miss led us to change Ge's PAW file, the first group was 0.29 eV (26.6%) off, and the first misses. 49 more measured values have no calculated one. A measured peak's assignment to a bonding is itself often inferred, and some were measured on another shell, as Ga's and Ge's 3d. Of the shifts in the first two groups, O's 12 were 0.50 eV (32.1%) off; Si's 36 were 0.20 eV (10.8%) off. As a test of the frozen core, HSE06's shifts between gas molecules were set against all-electron ΔSCF in PySCF: O 1s was, on average over 15 shifts, 0.02 eV (1%) off; Si 2p was, on average over 5 shifts, 0.26 eV (12%) too large; N 1s was, on average over 5 shifts, 0.07 eV (2%) off. In r²SCAN, a cell of twice the area moved six shifts in three clean stacks by up to 0.04 eV (4% of a shift of 1 eV), and a 4 × 4 mesh of k-points by up to 0.01. A shift between two layers includes this model's interface dipole. Its error can only be judged from the band offsets, which have the functional's own error too. Over this study's defects the size checks average 0.02, 0.03 and 0.07 eV at charges 0, ±1 and ±2 (about 9, 3 and 6% of the initial-state changes), though far-reaching forms have none. At ±3 and ±4, where few have one, the correction for the defect's images averages 0.4 eV (25%). No higher charge has one, so those are the least sure. ", "conventions": "A shift is positive where the binding energy is higher, and counts from a layer's mean line in the clean stack: O 1s and N 1s from that of the amorphous Si₄O₅N₂ and Si 2p from that of the Si. A mean line is that of the layer's regular inner atoms, with their mean initial state and the mean screening of up to three of them. A shift's initial-state part is that of the core's Kohn–Sham level in the ground state, and its final-state part is the rest, which comes from how the hole is screened. Each binding energy is calculated as a difference from the same line in a gas, and put on an absolute scale by the measured O 1s at 539.9 eV in H₂O (as given in Huang, J. Chem. Theory Comput., 20, 7990, 2024), Si 2p at 107.3 eV in SiH₄ (as given in Ozaki, arXiv:1607.05544, 2016) and N 1s at 405.56 eV in NH₃ (as given in Huang, J. Chem. Theory Comput., 20, 7990, 2024). A shift uses no measured value. The valence edge of Si is its bulk's, at the layer's middle in the clean stack, in each functional's own bands, and a crystal's includes spin–orbit coupling. Its distance from this cell's last filled level is our DFT code's, with r²SCAN's for PBEsol. A measurement from the Fermi level is higher by that level's height over the edge. An IAO charge is an atom's charge in our DFT code's intrinsic atomic orbitals, in HSE06, without the hole. Atoms keep their numbers in the clean stack. A depth counts from the plane that divides two layers, which an interface's own atoms can lie on either side of. Both interfaces are Si(001) under Si₄O₅N₂. Added atoms follow the last. A change is an atom's binding energy with the defect, less its own in the clean stack. Places in Å count from the defect's centre, with z across the layers.", "mean_lines_of_the_clean_stack": [{"line": "Si 2p", "layer": "Si", "inner_atoms": 81, "of_which_a_hole_counts_in_the_mean": 1, "shift_eV": "the zero", "Si 2p binding energy from the valence edge of Si, eV": {"HSE06": 99.16, "r²SCAN": 99.3, "PBEsol": 99.62}, "standard_deviation_of_their_initial_state_shifts_in_PBEsol_eV": 0.12, "slope_of_the_layer's_initial_state_shifts_along_z_in_PBEsol_eV_per_nm": 0.03, "part of the line that is screening by the other layers, in the continuum model, eV": 0.02}, {"line": "Si 2p", "layer": "amorphous Si₄O₅N₂", "inner_atoms": 14, "of_which_a_hole_counts_in_the_mean": 3, "shift_eV": {"HSE06": 3.64, "r²SCAN": 3.76, "PBEsol": 3.39}, "Si 2p binding energy from the valence edge of Si, eV": {"HSE06": 102.8, "r²SCAN": 103.06, "PBEsol": 103.01}, "standard_deviation_of_their_initial_state_shifts_in_PBEsol_eV": 0.24, "slope_of_the_layer's_initial_state_shifts_along_z_in_PBEsol_eV_per_nm": -0.26, "part of the line that is screening by the other layers, in the continuum model, eV": -0.2}, {"line": "O 1s", "layer": "amorphous Si₄O₅N₂", "inner_atoms": 17, "of_which_a_hole_counts_in_the_mean": 3, "shift_eV": "the zero", "O 1s binding energy from the valence edge of Si, eV": {"HSE06": 532.01, "r²SCAN": 532.35, "PBEsol": 532.5}, "standard_deviation_of_their_initial_state_shifts_in_PBEsol_eV": 0.14, "slope_of_the_layer's_initial_state_shifts_along_z_in_PBEsol_eV_per_nm": -0.26, "part of the line that is screening by the other layers, in the continuum model, eV": -0.19}, {"line": "N 1s", "layer": "amorphous Si₄O₅N₂", "inner_atoms": 5, "of_which_a_hole_counts_in_the_mean": 3, "shift_eV": "the zero", "N 1s binding energy from the valence edge of Si, eV": {"HSE06": 397.67, "r²SCAN": 397.91, "PBEsol": 398.19}, "standard_deviation_of_their_initial_state_shifts_in_PBEsol_eV": 0.24, "slope_of_the_layer's_initial_state_shifts_along_z_in_PBEsol_eV_per_nm": -0.26, "part of the line that is screening by the other layers, in the continuum model, eV": -0.27}], "the_same_atoms_in_the_clean_stack": [{"atom": "Si2", "place": "1.0 Å into the Si from interface 2", "bonds_angstrom": {"H122": 1.471, "Si3": 2.328, "Si10": 2.329, "Si11": 2.342}, "iao_charge": 0.04, "Si 2p shift, eV": {"HSE06": -0.09, "r²SCAN": -0.06, "PBEsol": -0.11}, "parts_of_PBEsol's_shift_eV": {"initial_state": -0.45, "final_state": 0.34}}, {"atom": "N123", "place": "1.9 Å into the amorphous Si₄O₅N₂ from interface 2", "bonds_angstrom": {"Si172": 1.696, "Si151": 1.697, "Si162": 1.718}, "bond_angles_degrees": [111, 116, 124], "iao_charge": -1.15, "N 1s shift, eV": {"HSE06": -0.82, "r²SCAN": -0.81, "PBEsol": -0.79}, "parts_of_PBEsol's_shift_eV": {"initial_state": -0.57, "final_state": -0.22}}], "with_the_defect": [{"charge": "+1", "net_spin_moment_mu_B": 0, "Fermi levels at which our DFT code's HSE06 has it lowest of the charges that stayed at the defect, in eV over the valence edge of Si where that layer comes nearest, in a gap of 1.13 eV": [0.0, 0.06], "place": "0.5 Å into the Si from interface 2", "new_bonds_angstrom": {"Si2–O237": 1.68, "Si16–O233": 1.65, "Si172–O237": 1.64}, "broken_bonds_angstrom": {"Si8–Si16": 3.1, "Si172–O233": 3.53}, "atoms_with_a_hole": [{"atom": "O237", "which": "added", "place": "at interface 2", "bonds_angstrom": {"Si172": 1.638, "Si2": 1.675}, "bond_angles_degrees": [147], "iao_charge": -0.88, "O 1s shift, eV": {"HSE06": -0.49, "r²SCAN": -0.53, "PBEsol": -0.58}, "parts_of_PBEsol's_shift_eV": {"initial_state": 0.35, "final_state": -0.93}}, {"atom": "Si2", "which": "bonded to the added O", "place": "0.9 Å into the Si from interface 2", "bonds_angstrom": {"O237": 1.675, "Si11": 2.326, "Si10": 2.36, "Si3": 2.445}, "iao_charge": 0.51, "Si 2p shift, eV": {"HSE06": 1.5, "r²SCAN": 1.48, "PBEsol": 1.3}, "parts_of_PBEsol's_shift_eV": {"initial_state": 0.98, "final_state": 0.32}, "change_eV": {"HSE06": 1.59, "r²SCAN": 1.54, "PBEsol": 1.41}, "parts_of_PBEsol's_change_eV": {"initial_state": 1.43, "final_state": -0.02}}, {"atom": "N123", "which": "3.8 Å from the defect's centre", "place": "1.7 Å into the amorphous Si₄O₅N₂ from interface 2", "bonds_angstrom": {"Si162": 1.715, "Si172": 1.746, "Si151": 1.768}, "bond_angles_degrees": [104, 115, 132], "iao_charge": -1.12, "N 1s shift, eV": {"HSE06": 0.0, "r²SCAN": -0.05, "PBEsol": -0.09}, "parts_of_PBEsol's_shift_eV": {"initial_state": 0.4, "final_state": -0.49}, "change_eV": {"HSE06": 0.82, "r²SCAN": 0.77, "PBEsol": 0.69}, "parts_of_PBEsol's_change_eV": {"initial_state": 0.97, "final_state": -0.28}}], "near_atoms_angstrom": {"Si2": [0.68, -0.01, 0.48], "O237": [-0.68, 0.01, -0.48], "Si172": [-1.36, -0.43, -1.91], "Si11": [0.69, -2.06, 1.58], "Si10": [0.64, 1.9, 1.88], "N133": [-0.47, -1.8, -2.43], "Si3": [3.09, 0.02, 0.05], "O214": [-1.16, 0.87, -2.83], "O233": [-3.0, 0.75, 0.99], "O208": [1.36, 0.08, -3.02], "Si20": [-1.18, -1.94, 3.04], "Si159": [0.9, -1.44, -3.41], "N123": [-3.05, -0.78, -2.17], "Si8": [-3.75, -0.63, 0.76], "O232": [3.68, 0.92, -1.13], "O121": [3.77, -1.46, 0.05], "O201": [-2.12, -3.36, -0.97], "O120": [3.92, 0.55, 1.37], "Si23": [2.54, -1.91, 3.05]}, "PBEsol's initial-state changes of the near atoms' lines, with no hole, eV": {"Si2 2p": 1.43, "Si172 2p": 0.75, "Si11 2p": 0.23, "Si10 2p": 0.29, "N133 1s": 0.18, "Si3 2p": 0.53, "O214 1s": 0.22, "O233 1s": 0.84, "O208 1s": 0.35, "Si20 2p": 0.42, "Si159 2p": 0.28, "N123 1s": 0.97, "Si8 2p": 1.06, "O232 1s": 0.24, "O121 1s": 0.32, "O201 1s": 0.42, "O120 1s": 0.33, "Si23 2p": 0.33}}, {"charge": "−1", "net_spin_moment_mu_B": 0, "Fermi levels at which our DFT code's HSE06 has it lowest of the charges that stayed at the defect, in eV over the valence edge of Si where that layer comes nearest, in a gap of 1.13 eV": [0.06, 1.13], "place": "0.2 Å into the Si from interface 2", "new_bonds_angstrom": {"Si2–O237": 1.59, "Si172–O237": 1.78}, "atoms_with_a_hole": [{"atom": "O237", "which": "added", "place": "0.5 Å into the amorphous Si₄O₅N₂ from interface 2", "bonds_angstrom": {"Si2": 1.592, "Si172": 1.78}, "bond_angles_degrees": [134], "iao_charge": -0.91, "O 1s shift, eV": {"HSE06": -3.14, "r²SCAN": -3.12, "PBEsol": -2.93}, "parts_of_PBEsol's_shift_eV": {"initial_state": -1.92, "final_state": -1.01}}, {"atom": "Si2", "which": "bonded to the added O", "place": "0.9 Å into the Si from interface 2", "bonds_angstrom": {"O237": 1.592, "Si11": 2.354, "Si10": 2.356, "Si3": 2.361}, "iao_charge": 0.57, "Si 2p shift, eV": {"HSE06": 0.0, "r²SCAN": 0.04, "PBEsol": 0.0}, "parts_of_PBEsol's_shift_eV": {"initial_state": -0.48, "final_state": 0.48}, "change_eV": {"HSE06": 0.09, "r²SCAN": 0.1, "PBEsol": 0.11}, "parts_of_PBEsol's_change_eV": {"initial_state": -0.03, "final_state": 0.14}}, {"atom": "N123", "which": "4.3 Å from the defect's centre", "place": "1.8 Å into the amorphous Si₄O₅N₂ from interface 2", "bonds_angstrom": {"Si151": 1.686, "Si162": 1.7, "Si172": 1.942}, "bond_angles_degrees": [106, 118, 129], "iao_charge": -1.13, "N 1s shift, eV": {"HSE06": -2.15, "r²SCAN": -2.12, "PBEsol": -1.99}, "parts_of_PBEsol's_shift_eV": {"initial_state": -1.51, "final_state": -0.48}, "change_eV": {"HSE06": -1.33, "r²SCAN": -1.31, "PBEsol": -1.2}, "parts_of_PBEsol's_change_eV": {"initial_state": -0.93, "final_state": -0.27}}], "near_atoms_angstrom": {"O237": [-0.35, 0.08, -0.71], "Si2": [0.35, -0.08, 0.71], "Si172": [-1.92, -0.41, -1.38], "O233": [-2.45, -0.4, 0.19], "Si3": [2.69, -0.11, 0.44], "Si10": [-0.01, 1.73, 2.16], "Si11": [-0.02, -2.12, 1.84], "N133": [-1.21, -1.86, -2.09], "O208": [0.53, -0.06, -3.09], "O214": [-1.94, 0.96, -2.3], "O232": [3.14, 0.79, -0.81], "Si159": [0.11, -1.61, -3.16], "O195": [1.73, 2.2, -2.43], "O121": [3.33, -1.6, 0.41], "Si166": [0.98, 1.39, -3.6], "O120": [3.59, 0.42, 1.7], "N123": [-3.7, -0.85, -2.02], "Si23": [1.83, -2.06, 3.31], "Si164": [-1.85, 1.68, -3.71]}, "PBEsol's initial-state changes of the near atoms' lines, with no hole, eV": {"Si2 2p": -0.03, "Si172 2p": -0.37, "O233 1s": -0.88, "Si3 2p": -0.32, "Si10 2p": -0.38, "Si11 2p": -0.41, "N133 1s": -0.93, "O208 1s": -0.68, "O214 1s": -1.02, "O232 1s": -0.33, "Si159 2p": -0.65, "O195 1s": -0.4, "O121 1s": -0.29, "Si166 2p": -0.49, "O120 1s": -0.25, "N123 1s": -0.93, "Si23 2p": -0.23, "Si164 2p": -0.59}}], "agreement_of_the_functionals_on_the_changes": {"margin": 0.1, "all methods": {"on_each_atom's_sign": {"agree": 3, "disagree": 0, "too_close_to_tell": 1}, "on_each_pair's_order": {"agree": 6, "disagree": 0}}, "r²SCAN against HSE06": {"on_each_atom's_sign": {"agree": 3, "disagree": 0, "too_close_to_tell": 1}, "on_each_pair's_order": {"agree": 6, "disagree": 0}, "mean_difference": -0.0175, "mean_absolute_difference_as_percent_of_the_mean_size": 3.4, "mean_absolute_difference_in_changes_between_atoms_as_percent_of_their_mean_size": 2.8}, "PBEsol against HSE06": {"on_each_atom's_sign": {"agree": 3, "disagree": 0, "too_close_to_tell": 1}, "on_each_pair's_order": {"agree": 6, "disagree": 0}, "mean_difference": -0.04, "mean_absolute_difference_as_percent_of_the_mean_size": 12.0, "mean_absolute_difference_in_changes_between_atoms_as_percent_of_their_mean_size": 11.4}}, "median minutes for one hole on 32 CPUs, with each functional starting from the last one's orbitals": {"PBEsol": 3.4, "r²SCAN": 4.0, "HSE06": 16.2}, "run_times": ["single points of the ground state in VASP, in PBEsol, then r²SCAN, then HSE06, 3 runs (236 atoms): 1,782 to 2,060 s each on 32 vCPUs (AMD EPYC, Intel Xeon).", "single points with a core hole in VASP, in PBEsol, then r²SCAN, then HSE06, 18 runs (236 atoms): 923 to 2,128 s each on 32 vCPUs (AMD EPYC, Intel Xeon)."]}